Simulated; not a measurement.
{"formula": "Sr3Pd2Cu2Ge4", "space_group": "Immm", "property": "orbital make-up of the electronic states", "method": {"name": "r²SCAN, with Löwdin's projections of the states", "program": "our DFT code", "known_error": "In our tests on 61 crystals, our DFT code and VASP agreed within 0.05 eV on a centre and 1 point on a share nine times in ten, but another choice of orbitals often changes a share by 10 to 60% of itself, and typically moves a centre by 0.1 eV, or by 0.3 for an early metal's d and 0.7 for a metal's p."}, "notes": ["Our DFT code projects the states on free atoms' orbitals, made orthogonal by Löwdin's method, and our own script averages over energy, so counts and shares are approximate.", "A shell's centre is the mean energy of the middle 80% of its filled states, over all its element's atoms, and its marks are the means around their 10% and 90% points. Its count includes its share of the bonds, so a formally empty shell has one too.", "Energies are from the Fermi level, and states are counted down to −12 eV, or −17 for Ge 4s and Ge 4p. A shell may have gaps between its marks, so its centre is a mean and needn't be a level. Weight in a distant band can pull a mark far out, and the centre too.", "Densities of states are of both spins, and are converged to about 5%, except beside narrow peaks and in dips. Those at the Fermi level are averaged over about 0.1 eV, so beside a steep edge they take in its tail.", "The rest of the states lies in shells that aren't named, such as most elements' outer s, or in no orbital, as between the atoms. Most metals' empty p shells aren't projected on, so their neighbours' counts and shares take in part of that weight.", "The empty d shell of Sr is projected on for the shares, and not for the counts.", "The d shell of Sr is wide enough to take in part of the neighbours' states, so its weight at the Fermi level can be too high."], "values": {"filled_shells": {"Pd 4d": {"electrons_per_atom": 9.3, "centre_eV": -3.52, "lower_mark_eV": -4.9, "upper_mark_eV": -2.0}, "Cu 3d": {"electrons_per_atom": 9.8, "centre_eV": -3.15, "lower_mark_eV": -3.7, "upper_mark_eV": -2.5}, "Ge 4s": {"electrons_per_atom": 1.6, "centre_eV": -8.65, "lower_mark_eV": -9.9, "upper_mark_eV": -3.7}, "Ge 4p": {"electrons_per_atom": 3.4, "centre_eV": -2.55, "lower_mark_eV": -5.0, "upper_mark_eV": -0.5}}, "states_at_the_fermi_level_per_eV_per_atom": 0.49, "mean_states_per_eV_per_atom_in_ranges_from_the_fermi_level": {"−1.5 to 0 eV": 0.5, "−0.3 to 0 eV": 0.46, "0 to 0.3 eV": 0.5, "0 to 1.5 eV": 0.4}, "shares_at_the_fermi_level_percent": {"Ge 4p": 45, "Sr 4d": 27, "Pd 4d": 14, "Cu 3d": 4, "Ge 4s": 2, "the rest": 9}, "states_at_the_fermi_level_per_eV_per_atom_of_its_element": {"Sr 4d": 0.49, "Pd 4d": 0.38, "Cu 3d": 0.1, "Ge 4s": 0.024, "Ge 4p": 0.6}}, "structure": {"cell": {"a": 4.331, "b": 4.508, "c": 24.293}, "sites": [["Sr", "2a", 0, 0, 0], ["Sr", "4j", 0.5, 0, 0.1474], ["Pd", "4i", 0, 0, 0.248], ["Cu", "4j", 0.5, 0, 0.4024], ["Ge", "4i", 0, 0, 0.4482], ["Ge", "4j", 0.5, 0, 0.3013]], "relaxed_in": "r²SCAN", "starting_structure": "a calculated one from the Open Quantum Materials Database"}, "ground_state": {"method": "r²SCAN", "program": "our DFT code", "energy_above_hull_meV_per_atom": 32, "magnetic_order": "none"}, "notes_on_the_results": {"notes": ["Within 1.5 eV of the Fermi level the density of states, per eV and atom and averaged over about 0.1 eV, is highest (0.70) at −0.85 eV. Within 1.5 eV of the Fermi level it is lowest (0.31) at +1.45 eV."]}, "run_times": {"this_property": ["Our DFT code, r²SCAN single point with density of states, 2 runs (11 atoms, 8×8×8 k-mesh, 16×16×16 k-mesh for the density of states): 77 to 87 s each on 16 vCPUs (AMD EPYC).", "Of these, the runs added for the analysis of the shells (methods run: r²SCAN) used 21 vCPU-minutes.", "Of these, the runs added for the analysis of the Fermi level (methods run: r²SCAN) used 23 vCPU-minutes.", "A calculation may also rest on runs that weren't added for it."]}}